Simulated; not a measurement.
{"formula": "Mn2Os(CN)6", "space_group": "P-31m", "property": "refractive index and optical absorption", "method": {"name": "r²SCAN by independent particles, moved to HSE06's gap, without excitons, local fields, phonons or spin–orbit coupling", "program": "dft", "known_error": "We have no test on magnets, and in our tests on 54 other crystals with direct gaps over 1.2 eV, it missed the refractive index measured below the gap by 3% on average."}, "notes": ["In a magnet one shift for all transitions is crude, and those within an ion's own shell, which colour many such crystals, are missing. If p, d or f levels of Os form a band edge, spin–orbit coupling mixes them, which can brighten a weak or forbidden transition, though not one that parity forbids.", "Spin–orbit coupling, which is left out, narrows the band gap by an estimated 0.09 eV, and may move the onsets by as much.", "The onsets share the error of HSE06's gap. In our tests on 44 magnetic insulators of 3d metals, HSE06 missed the measured gap, mostly an edge of absorption, by 0.7 eV on average, and was usually too wide.", "The remaining notes are on the crystal's structure and ground state.", "r²SCAN can choose the wrong magnetic order, or give one to a crystal that really has none."], "caution": "The crystal's structure or ground state is in some doubt; see the notes after the results.", "values": {"refractive_index_at_long_wavelengths": 2.02, "electronic_permittivity": 4.1, "refractive_index_at_589_nm": 2.09, "refractive_index_at_589_nm_by_polarisation": {"across c": 2.0, "along c": 2.26}, "birefringence_at_long_wavelengths": 0.231, "birefringence_at_589_nm": 0.261, "abbe_number": 22, "onset_of_direct_absorption_at_1_per_μm_eV": 4.63, "onset_above_band_gap_eV": 0.4, "onset_of_direct_absorption_at_10_per_μm_eV": 4.71, "direct_absorption_at_589_nm_per_μm": 0, "efficiency_of_an_ideal_solar_cell_0.5_μm_thick_by_direct_absorption_percent": 0.0}, "structure": {"cell": {"a": 6.053, "c": 6.707}, "sites": [["Mn", "2c", "1/3", "2/3", 0], ["Os", "1b", 0, 0, 0.5], ["C", "6k", 0.2582, 0, 0.313], ["N", "6k", 0.3916, 0, 0.1856]], "relaxed_in": "r²SCAN", "starting_structure": "a calculated one from the Open Quantum Materials Database"}, "ground_state": {"method": "r²SCAN", "program": "dft", "energy_above_hull_meV_per_atom": 130, "magnetic_order": "antiferromagnetic"}, "notes_on_the_results": {"notes": ["Every transition is moved up by 1.34 eV, which makes the least direct gap 4.33 eV, as in HSE06. The band gap in HSE06 is 4.23 eV, and without phonons nothing is absorbed between the two.", "The transition across r²SCAN's least direct gap is forbidden or nearly so: its Kane energy 2|p|²/m is under 0.01 eV. The first transition at that point whose mean Kane energy is 1 eV or more lies 0.87 eV higher.", "The polarisations' onsets lie close together: their spread, from where one reaches 1 per μm to where all do, is 0.03 eV.", "Up to 11 eV, the mean ε₂, smoothed by 0.1 eV, has peaks of 5.5 at 5.4 eV, 4.6 at 6.8 eV and 3.8 at 10.4 eV.", "The remaining notes are on the crystal's structure and ground state.", "Without a U, the gap in r²SCAN of a compound with moments on an open d shell can be several times too narrow."]}, "run_times": {"this_property": ["HSE06 single point with band energies (30 atoms, 32 k-points, bands at 2 k-points, spin-polarised): 98 s on 16 vCPUs (AMD EPYC).", "r²SCAN single point with independent-particle optics (30 atoms, 96 k-points, 221 bands, k·p interpolation between the k-points, spin-polarised): 92 s on 16 vCPUs (AMD EPYC).", "r²SCAN single point with independent-particle optics (30 atoms, 96 k-points, 1 k-point for the optics, 78 empty bands, spin-polarised): 23 s on 16 vCPUs (AMD EPYC).", "Together these used 57 vCPU-minutes."]}}